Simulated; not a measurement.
{"formula": "KTl2Br4", "space_group": "P2/m", "property": "effective masses", "method": {"name": "r²SCAN+rVV10 without spin–orbit coupling or phonons, as the bare bands' conductivity masses, averaged over each edge's carriers at 300 K", "program": "The DFT code and BoltzTraP2 26.3.1", "known_error": "We have no test on magnets or on bands as narrow as its holes', whose masses depend strongly on the functional, and whose real carriers often hop as small polarons."}, "notes": ["A carrier's mass is the harmonic mean over directions.", "The distance to the next band is the least at one k-point, among the states within 0.1 eV of the edge.", "The moments are held in their order, which a real crystal may have lost at 300 K. Another order, even of nearly the same energy, can halve or double a heavy mass.", "Values are capped at 50 mₑ. A heavier mass is only rough, and the interpolation's noise can make it far too light.", "The remaining notes are on the crystal's structure and ground state.", "r²SCAN+rVV10 can choose the wrong magnetic order, or give one to a crystal that really has none."], "caution": "Some of these results are doubtful; see the notes after them.", "structure": {"cell": {"a": 8.054, "b": 4.409, "c": 8.107, "beta": 107.41}, "sites": [["K", "1a", 0, 0, 0], ["Tl", "1e", 0.5, 0.5, 0], ["Tl", "1g", 0.5, 0, 0.5], ["Br", "2m", 0.2821, 0, 0.7852], ["Br", "2n", 0.2664, 0.5, 0.2243]], "relaxed_in": "r²SCAN+rVV10", "starting_structure": "a calculated one from the Alexandria database"}, "values": {"electron_mass_mₑ": 2.5, "electron_masses_by_direction_mₑ": {"along b": 1.0, "at 12° from a": 6.8, "at 12° from the normal to the ab plane": 12}, "electron_density_of_states_mass_mₑ": 2.3, "effective_density_of_conduction_states_at_300_K_per_cm3": 8.8e+19, "distance_to_the_next_conduction_band_of_its_spin_eV": 3.03, "hole_mass_mₑ": 4.6, "hole_masses_by_direction_mₑ": {"along b": 1.6, "along [101]": 23, "along [10−1]": "over 50"}, "hole_density_of_states_mass_mₑ": 8.2, "effective_density_of_valence_states_at_300_K_per_cm3": 5.9e+20, "distance_to_the_next_valence_band_of_its_spin_eV": 0.58}, "ground_state": {"method": "r²SCAN+rVV10", "program": "dft", "energy_above_hull_meV_per_atom": 104, "magnetic_order": "antiferromagnetic"}, "notes_on_the_results": {"notes": ["Holes: 1.64 mₑ along b, 23.4 along [101] and 340 along [10−1], with a harmonic mean of 4.57. Their density-of-states mass, with all bands and valleys, is 8.21 mₑ. At the edge's own wavevector, the next band of its spin lies 0.88 eV lower. Among the states within 0.1 eV of the edge, that vertical distance falls to about 0.58 eV.", "The gap of these bands, 0.16 eV, is well under HSE06's, 0.60, so their edges may be other states than the real ones, or have other shapes.", "The magnetic cell is twice as large as the crystal's primitive cell. That folds the bands, so the next band can be the same one, brought from another wavevector.", "The remaining notes are on the crystal's structure and ground state.", "In r²SCAN+rVV10, a gap as narrow as this crystal's is often half the real one, or less.", "By the formula's charges, its Tl has a partly filled s shell, so in the real crystal those ions may split into two valences, and have no moments. In our tests the lowest forms of BaBiO₃, SrBiO₃ and BiO₂ had two Bi sites and no moments."]}, "run_times": {"this_property": ["r²SCAN+rVV10 single point with band energies, 6 runs (14 atoms, 162 k-points, spin-polarised): from 16 s (bands at 1 k-point) to 89 s (bands at 55 k-points) on 16 vCPUs, summing to 5.4 min.", "BoltzTraP2, band interpolation and Boltzmann transport (14 atoms, 4 bands, 306 irreducible k-points): 3 s on 4 vCPUs (Intel Xeon).", "Together these used 86 vCPU-minutes."]}}